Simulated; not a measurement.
{"formula": "Ca2VO4", "space_group": "I-42d", "property": "shifts of the vibrations at Γ with pressure", "method": {"name": "harmonic modes at Γ, from force constants by displacements in r²SCAN+U, in cells with 2% less and more volume, with the shape and atoms relaxed, in the same magnetic order", "program": "The DFT code, with our own scripts for the modes and their slopes", "known_error": "We haven't tested a magnet's slopes against measurement, but in 14 insulators without moments, half of 62 measured slopes, all under 10 cm⁻¹ per GPa, were met within 0.4."}, "notes": ["A Grüneisen parameter is −d ln ν/d ln V, and a slope is that times the frequency over the bulk modulus, both at zero pressure and 0 K.", "In our tests, two codes' Grüneisen parameters differed by up to 0.15 for lines above 170 cm⁻¹, and mostly by up to 0.4 for those from 90 to 150, and none under 90 was compared. For a line near 90 cm⁻¹ that pressure softens fast, they were −5.9 and −4.4.", "Polar modes are taken at their transverse frequencies.", "The remaining notes are on the crystal's structure and ground state.", "r²SCAN+U can choose the wrong magnetic order, or give one to a crystal that really has none.", "A U can give moments to a compound with one d electron that really has none, as it does the metal SrVO₃, and VO₂, whose ions really pair."], "caution": "The crystal's structure or ground state is in some doubt; see the notes after the results.", "values": {"highest_mode_slope_cm-1_per_GPa": 2.8, "highest_mode_gruneisen_parameter": 0.3, "least_gruneisen_parameter_of_modes_from_50_cm-1": -2.7, "modes": [{"frequency_cm-1": 82, "symmetry": "B1", "allowed_in": "Raman", "gruneisen_parameter": -2.7, "slope_cm-1_per_GPa": -2.8, "kinetic_energy_and_motion": "V 56%, Ca 25%, O 19%; shifts VO₄ groups"}, {"frequency_cm-1": 131, "symmetry": "E", "allowed_in": "Raman and infrared", "gruneisen_parameter": 0.1, "slope_cm-1_per_GPa": 0.1, "kinetic_energy_and_motion": "V 41%, Ca 36%, O 23%; shifts VO₄ groups"}, {"frequency_cm-1": 136, "symmetry": "B2", "allowed_in": "Raman and infrared", "gruneisen_parameter": 0.5, "slope_cm-1_per_GPa": 0.9, "kinetic_energy_and_motion": "Ca 65%, V 25%"}, {"frequency_cm-1": 167, "symmetry": "A2", "allowed_in": "neither Raman nor infrared", "gruneisen_parameter": 1.6, "slope_cm-1_per_GPa": 3.5, "kinetic_energy_and_motion": "Ca 85%, O 15%"}, {"frequency_cm-1": 182, "symmetry": "A2", "allowed_in": "neither Raman nor infrared", "gruneisen_parameter": 0.72, "slope_cm-1_per_GPa": 1.7, "kinetic_energy_and_motion": "Ca 63%, O 37%"}, {"frequency_cm-1": 184, "symmetry": "E", "allowed_in": "Raman and infrared", "gruneisen_parameter": 1.53, "slope_cm-1_per_GPa": 3.6, "kinetic_energy_and_motion": "O 64%, Ca 34%; turns VO₄ groups"}, {"frequency_cm-1": 187, "symmetry": "A1", "allowed_in": "Raman", "gruneisen_parameter": 1.68, "slope_cm-1_per_GPa": 4.0, "kinetic_energy_and_motion": "Ca 83%, O 17%"}, {"frequency_cm-1": 195, "symmetry": "E", "allowed_in": "Raman and infrared", "gruneisen_parameter": 1.53, "slope_cm-1_per_GPa": 3.8, "kinetic_energy_and_motion": "O 70%, Ca 23%; turns VO₄ groups"}, {"frequency_cm-1": 219, "symmetry": "B2", "allowed_in": "Raman and infrared", "gruneisen_parameter": -0.48, "slope_cm-1_per_GPa": -1.3, "kinetic_energy_and_motion": "O 77%; bends VO₄ groups"}, {"frequency_cm-1": 243, "symmetry": "B1", "allowed_in": "Raman", "gruneisen_parameter": 2.45, "slope_cm-1_per_GPa": 7.6, "kinetic_energy_and_motion": "Ca 72%"}, {"frequency_cm-1": 251, "symmetry": "E", "allowed_in": "Raman and infrared", "gruneisen_parameter": 1.03, "slope_cm-1_per_GPa": 3.3, "kinetic_energy_and_motion": "Ca 64%, O 27%"}, {"frequency_cm-1": 260, "symmetry": "A1", "allowed_in": "Raman", "gruneisen_parameter": 1.05, "slope_cm-1_per_GPa": 3.5, "kinetic_energy_and_motion": "O 100%; bends VO₄ groups"}, {"frequency_cm-1": 266, "symmetry": "B2", "allowed_in": "Raman and infrared", "gruneisen_parameter": 2.57, "slope_cm-1_per_GPa": 8.7, "kinetic_energy_and_motion": "Ca 76%"}, {"frequency_cm-1": 287, "symmetry": "A2", "allowed_in": "neither Raman nor infrared", "gruneisen_parameter": 1.53, "slope_cm-1_per_GPa": 5.6, "kinetic_energy_and_motion": "O 67%, Ca 33%; bends VO₄ groups"}, {"frequency_cm-1": 307, "symmetry": "E", "allowed_in": "Raman and infrared", "gruneisen_parameter": 1.56, "slope_cm-1_per_GPa": 6.1, "kinetic_energy_and_motion": "O 50%, Ca 36%"}, {"frequency_cm-1": 331, "symmetry": "E", "allowed_in": "Raman and infrared", "gruneisen_parameter": 2.16, "slope_cm-1_per_GPa": 9.1, "kinetic_energy_and_motion": "O 50%, Ca 46%"}, {"frequency_cm-1": 343, "symmetry": "A1", "allowed_in": "Raman", "gruneisen_parameter": 2.0, "slope_cm-1_per_GPa": 8.7, "kinetic_energy_and_motion": "O 84%, Ca 16%; turns VO₄ groups"}, {"frequency_cm-1": 348, "symmetry": "B1", "allowed_in": "Raman", "gruneisen_parameter": 0.39, "slope_cm-1_per_GPa": 1.7, "kinetic_energy_and_motion": "O 85%; bends VO₄ groups"}, {"frequency_cm-1": 366, "symmetry": "A2", "allowed_in": "neither Raman nor infrared", "gruneisen_parameter": 2.1, "slope_cm-1_per_GPa": 9.8, "kinetic_energy_and_motion": "O 81%, Ca 19%"}, {"frequency_cm-1": 401, "symmetry": "E", "allowed_in": "Raman and infrared", "gruneisen_parameter": 1.33, "slope_cm-1_per_GPa": 6.8, "kinetic_energy_and_motion": "O 71%, V 16%; bends VO₄ groups"}, {"frequency_cm-1": 405, "symmetry": "B2", "allowed_in": "Raman and infrared", "gruneisen_parameter": 1.59, "slope_cm-1_per_GPa": 8.2, "kinetic_energy_and_motion": "O 91%; bends VO₄ groups"}, {"frequency_cm-1": 463, "symmetry": "E", "allowed_in": "Raman and infrared", "gruneisen_parameter": 0.96, "slope_cm-1_per_GPa": 5.6, "kinetic_energy_and_motion": "O 84%; bends VO₄ groups"}, {"frequency_cm-1": 472, "symmetry": "B1", "allowed_in": "Raman", "gruneisen_parameter": 1.08, "slope_cm-1_per_GPa": 6.5, "kinetic_energy_and_motion": "O 96%; bends VO₄ groups"}, {"frequency_cm-1": 606, "symmetry": "B1", "allowed_in": "Raman", "gruneisen_parameter": 0.53, "slope_cm-1_per_GPa": 4.1, "kinetic_energy_and_motion": "O 86%; stretches V–O antisymmetrically"}, {"frequency_cm-1": 614, "symmetry": "B2", "allowed_in": "Raman and infrared", "gruneisen_parameter": 0.5, "slope_cm-1_per_GPa": 3.9, "kinetic_energy_and_motion": "O 75%, V 24%; stretches V–O antisymmetrically"}, {"frequency_cm-1": 673, "symmetry": "E", "allowed_in": "Raman and infrared", "gruneisen_parameter": 0.35, "slope_cm-1_per_GPa": 3.0, "kinetic_energy_and_motion": "O 66%, V 33%; stretches V–O antisymmetrically"}, {"frequency_cm-1": 680, "symmetry": "E", "allowed_in": "Raman and infrared", "gruneisen_parameter": 0.31, "slope_cm-1_per_GPa": 2.7, "kinetic_energy_and_motion": "O 63%, V 35%; stretches V–O antisymmetrically"}, {"frequency_cm-1": 736, "symmetry": "A2", "allowed_in": "neither Raman nor infrared", "gruneisen_parameter": 0.32, "slope_cm-1_per_GPa": 3.0, "kinetic_energy_and_motion": "O 100%; stretches V–O symmetrically"}, {"frequency_cm-1": 743, "symmetry": "A1", "allowed_in": "Raman", "gruneisen_parameter": 0.3, "slope_cm-1_per_GPa": 2.8, "kinetic_energy_and_motion": "O 100%; stretches V–O symmetrically"}], "bulk_modulus_GPa": 79, "percent_change_of_axes_for_1_percent_of_volume": {"a": 0.36, "c": 0.28}}, "structure": {"cell": {"a": 7.751, "c": 6.94}, "sites": [["Ca", "8d", 0.2878, 0.25, 0.125], ["V", "4a", 0, 0, 0], ["O", "16e", 0.0411, 0.2053, 0.888]], "relaxed_in": "r²SCAN+U (U = 1 eV on V)", "starting_structure": "a calculated one from the Alexandria database"}, "ground_state": {"method": "r²SCAN+U", "program": "dft", "energy_above_hull_meV_per_atom": 56, "magnetic_order": "antiferromagnetic"}, "notes_on_the_results": {"notes": ["A separate calculation of its harmonic spectrum, by frozen waves, found no imaginary mode at its own wavevectors.", "The remaining notes are on the crystal's structure and ground state.", "Another structure of this formula, one built by analogy with a form of Ca₂MnO₄, in space group I4_1/acd, lies 44 meV per atom below the crystal."]}, "run_times": {"this_property": ["r²SCAN+U relaxation in a fixed cell, 5 runs (14 atoms, 192 k-points, spin-polarised): from 15 s (1 step) to 40 s (4 steps) on 16 vCPUs (AMD EPYC), summing to 2.4 min.", "r²SCAN+U finite-difference Γ-point phonons with their ground state, 3 runs (14 atoms, 5×5×5 k-mesh, spin-polarised): 5.7 to 10 min each on 16 vCPUs (Intel Xeon), summing to 23 min.", "Together these used 6.7 vCPU-hours."]}}